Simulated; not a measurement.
{"formula": "C13H11Cl2NO4", "space_group": "P-1", "property": "relaxed structure and formation energy", "method": {"name": "r²SCAN+rVV10", "program": "dft", "known_error": "On molecular and organic crystals with hydrogen in our tests, none with a Hubbard U, it put 14 formation energies 0.1 eV per atom below their measured enthalpies, and made volumes 5% too small, on average. Its competing phases and elements may have used any of our builds. Put on one zero, their energies agreed within 0.13 meV per atom in nine of ten, but about one magnetic run in fifty ended in another state."}, "notes": ["A learned potential took the relaxation's first steps, and DFT finished it. No distortion of lower symmetry was looked for, except any that an order of spins or orbitals brings, so the crystal may be unstable against one.", "The hull is built from a list of measured and predicted phases of these elements, in the same method. Most of those were relaxed by a learned potential and then loosely by DFT, which in a few left the potential's cell as it was.", "The formation energy leaves out zero-point energy, which matters with so much hydrogen, and in our tests those of compounds rich in N–H bonds lay 0.06 to 0.19 eV per atom below their measured enthalpies.", "The cohesive energy is relative to free atoms, and not to free molecules.", "An organic compound can lie far above the hull and still keep, since its bonds change only over high barriers.", "The groups are judged by their atoms' distances, and leave out bonds to metals.", "A label such as C1 counts that element's sites, in the structure's order.", "The formation energy is relative to graphite, H₂ molecules, O₂ molecules, N₂ molecules and Cl₂ molecules.", "Our list of phases has no other structure of this formula, so none was compared."], "caution": "Some of these results are doubtful; see the notes after them.", "values": {"formation_energy_eV_per_atom": -0.295, "energy_above_hull_meV_per_atom": 276, "cohesive_energy_eV_per_atom": 4.96, "band_gap_eV": 1.52, "gap_is_direct": false, "least_direct_gap_eV": 1.6, "density_g_per_cm3": 1.66, "volume_Å3_per_atom": 10.19, "magnetic_order": "none", "covalent_groups_of_non_metals_per_formula_unit": {"C6HCl2O4": 1, "C7H10N": 1}, "dimensions_of_bonding": 0, "is_polar": false, "nearest_neighbours_Å": {"H–O": 0.99, "H–N": 1.05, "C–H": 1.08, "C–O": 1.22, "C–N": 1.34, "C–C": 1.36, "C–Cl": 1.73}, "neighbours": {"C1 and C11": "2 C at 1.36 to 1.44 Å (121 to 123° apart) and 1 Cl at 1.73 Å", "C2, C4, C6 and C9": "1 O at 1.22 to 1.31 Å and 2 C at 1.36 to 1.55 Å", "C3 and C7": "3 H at 1.09 to 1.10 Å and 1 C at 1.49 Å", "C5": "1 N at 1.35 Å and 2 C at 1.39 and 1.49 Å", "C8": "1 H at 1.08 Å, 1 N at 1.34 Å and 1 C at 1.37 Å (N–C–C 120°)", "C10 and C13": "1 H at 1.08 Å and 2 C at 1.37 to 1.40 Å (C–C–C 119 to 121°)", "C12": "3 C (1 at 1.39, 1 at 1.40 and 1 at 1.49 Å)", "H1": "1 N at 1.05 Å, facing 1 O at 1.67 Å (N–H···O 166°)", "H2, H3, H4, H5, H6, H7, H9, H10 and H11": "1 C at 1.08 to 1.10 Å", "H8": "1 O at 0.99 Å, facing 1 O at 1.80 Å (O–H···O 146°)", "O1, O3 and O4": "1 C at 1.22 to 1.25 Å", "O2": "1 H at 0.99 Å and 1 C at 1.31 Å", "N": "1 H at 1.05 Å and 2 C at 1.34 and 1.35 Å (C–N–C 123°)", "Cl1 and Cl2": "1 C at 1.73 Å"}, "lowest_mixture_of_other_formulas": [{"formula": "C", "share_of_atoms": 0.403}, {"formula": "(H3O)Cl·2H2O", "space_group": "Cc", "share_of_atoms": 0.355, "formation_energy_eV_per_atom": -1.036, "structure_is_from": "the Materials Project"}, {"formula": "NH4Cl", "space_group": "P-43m", "share_of_atoms": 0.194, "formation_energy_eV_per_atom": -0.706, "structure_is_from": "the Materials Project"}, {"formula": "CO2", "space_group": "Pa-3", "share_of_atoms": 0.048, "formation_energy_eV_per_atom": -1.384, "structure_is_from": "the Materials Project"}], "energy_above_that_mixture_meV_per_atom": 276}, "structure": {"cell": {"a": 4.965, "b": 11.137, "c": 11.502, "alpha": 96.21, "beta": 92.48, "gamma": 91.08}, "sites": [["C", "2i", 0.0064, 0.1596, 0.2385], ["C", "2i", 0.0352, 0.285, 0.2833], ["C", "2i", 0.0463, 0.3316, 0.8651], ["C", "2i", 0.1684, 0.1107, 0.1543], ["C", "2i", 0.2041, 0.3185, 0.7578], ["C", "2i", 0.2575, 0.3624, 0.235], ["C", "2i", 0.2535, 0.8721, 0.3852], ["C", "2i", 0.2782, 0.3838, 0.5731], ["C", "2i", 0.3764, 0.186, 0.1007], ["C", "2i", 0.4038, 0.2342, 0.7398], ["C", "2i", 0.4131, 0.3073, 0.1468], ["C", "2i", 0.4622, 0.7783, 0.3645], ["C", "2i", 0.4707, 0.2985, 0.5505], ["H", "2i", 0.0017, 0.5451, 0.3131], ["H", "2i", 0.0322, 0.7564, 0.1165], ["H", "2i", 0.0987, 0.8434, 0.4415], ["H", "2i", 0.121, 0.6077, 0.1433], ["H", "2i", 0.1608, 0.8946, 0.3031], ["H", "2i", 0.1776, 0.3664, 0.9403], ["H", "2i", 0.2203, 0.4477, 0.5126], ["H", "2i", 0.2924, 0.9789, 0.0547], ["H", "2i", 0.3456, 0.9556, 0.4301], ["H", "2i", 0.426, 0.7064, 0.5309], ["H", "2i", 0.4507, 0.1777, 0.8087], ["O", "2i", 0.1033, 0.6656, 0.6409], ["O", "2i", 0.1543, 0.9961, 0.1137], ["O", "2i", 0.2806, 0.4699, 0.278], ["O", "2i", 0.4996, 0.1336, 0.0187], ["N", "2i", 0.1487, 0.3906, 0.6735], ["Cl", "2i", 0.2374, 0.9271, 0.7045], ["Cl", "2i", 0.3437, 0.6076, 0.9121]], "relaxed_in": "r²SCAN+rVV10", "before_relaxation": {"source": "a measured one from the Crystallography Open Database", "space_group": "P-1", "cell": {"a": 5.069, "b": 11.256, "c": 11.628, "alpha": 96.27, "beta": 91.96, "gamma": 90.61}, "sites": [["C", "2i", 0.009, 0.1585, 0.2386], ["C", "2i", 0.036, 0.284, 0.2837], ["C", "2i", 0.0469, 0.333, 0.8669], ["C", "2i", 0.17, 0.1102, 0.1553], ["C", "2i", 0.2035, 0.3198, 0.7595], ["C", "2i", 0.2518, 0.3609, 0.2355], ["C", "2i", 0.2625, 0.8718, 0.385], ["C", "2i", 0.2786, 0.3851, 0.5766], ["C", "2i", 0.3741, 0.1853, 0.1026], ["C", "2i", 0.3995, 0.2349, 0.7408], ["C", "2i", 0.4072, 0.3063, 0.1482], ["C", "2i", 0.4673, 0.7774, 0.363], ["C", "2i", 0.4689, 0.2999, 0.5534], ["H", "2i", 0.0026, 0.5442, 0.3113], ["H", "2i", 0.0205, 0.7551, 0.1156], ["H", "2i", 0.1135, 0.8402, 0.4401], ["H", "2i", 0.1178, 0.6072, 0.1406], ["H", "2i", 0.1676, 0.8923, 0.3046], ["H", "2i", 0.1698, 0.3702, 0.9407], ["H", "2i", 0.2312, 0.4528, 0.5197], ["H", "2i", 0.2963, 0.9824, 0.0563], ["H", "2i", 0.3528, 0.953, 0.4277], ["H", "2i", 0.4361, 0.7029, 0.5294], ["H", "2i", 0.4404, 0.1721, 0.8043], ["O", "2i", 0.1017, 0.6683, 0.6404], ["O", "2i", 0.1588, 0.9958, 0.1148], ["O", "2i", 0.2707, 0.468, 0.2783], ["O", "2i", 0.4986, 0.134, 0.0215], ["N", "2i", 0.1501, 0.392, 0.6768], ["Cl", "2i", 0.2297, 0.9267, 0.7049], ["Cl", "2i", 0.3554, 0.6095, 0.9106]]}}, "measured": ["Measured at 100 K: a = 5.069 Å, b = 11.256 Å, c = 11.628 Å, α = 96.27°, β = 91.96° and γ = 90.61° (Sovago et al., CrystEngComm, 2016; COD 7225671). The relaxed volume is 4.2% smaller. In the measured cell, the relaxed fractional coordinates put every atom within 0.11 Å of its measured place."], "notes_on_the_results": {"notes": ["The strongest bonds, judged by their lengths, form separate C₇H₁₀N and C₆HO₄Cl₂ groups, and the shortest contact between those is H–O at 1.67 Å. Between atoms other than H it is O–O at 2.68 Å.", "No moments survive from a start with parallel spins.", "The band gap is indirect, from the zone-boundary point k = (0.5, 0, −0.5) to the zone-boundary point k = (0, 0.5, −0.5). The least direct gap lies at a point near k = (0.32, 0.18, −0.46). Here k is in the reciprocal axes of the conventional cell.", "In our tests on crystals of molecules, so narrow a gap in r²SCAN+rVV10 was typically 25 to 40% narrower than HSE06's, which may itself be too narrow."]}, "run_times": {"relaxation_and_ground_state": ["The learned potential PET-MAD, first guess at the structure, which DFT may not use (62 atoms): 37 s on 4 vCPUs (AMD EPYC).", "r²SCAN+rVV10 single point (62 atoms, 16 k-points, spin-polarised): 16 s on 16 vCPUs (AMD EPYC).", "r²SCAN+rVV10 relaxation, 2 runs (62 atoms): 30 s (72 k-points, 2 steps) and 47 s (16 k-points, 15 steps) on 16 vCPUs (AMD EPYC).", "r²SCAN+rVV10 single point with band energies, 2 runs (62 atoms, 16 k-points): 22 s (bands at 75 k-points) and 25 s (bands at 81 k-points) on 16 vCPUs (AMD EPYC).", "Together these used 40 vCPU-minutes."]}}